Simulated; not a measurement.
{"formula": "CsPb", "space_group": "I4_1/acd", "property": "spin–orbit splittings at the band edges", "method": {"name": "r²SCAN with spin–orbit coupling", "program": "dft", "known_error": "In our tests on 11 semiconductors with no atom heavier than tellurium, r²SCAN's split-off energies were typically 5% under the measured ones (in Carrier and Wei, arXiv:cond-mat/0403409), while its gaps are usually too narrow, and its spin splittings have had only one test against measurement (Sakano et al., arXiv:1205.3005)."}, "notes": ["The bands, and so the gap, were made self-consistent with spin–orbit coupling, with no atom moved.", "The crystal has an inversion, which with time reversal keeps every level twofold, so no band's spins are split."], "caution": "The crystal's structure or ground state is in some doubt; see the notes after the results.", "values": {"r²SCAN_gap_without_the_coupling_eV": 0.73, "r²SCAN_gap_with_the_coupling_eV": 0.65, "valence_top_at": "Γ", "conduction_bottom_at": "Γ", "valence_spin_splitting_meV": 0, "valence_spin_splitting_coefficient_α_eV_Å": 0, "conduction_spin_splitting_meV": 0, "conduction_spin_splitting_coefficient_α_eV_Å": 0}, "structure": {"origin_choice": 2, "cell": {"a": 12.432, "c": 20.295}, "sites": [["Cs", "16e", 0.1412, 0, 0.25], ["Cs", "16f", 0.1194, 0.3694, 0.125], ["Pb", "32g", 0.0616, 0.1417, 0.4293]], "relaxed_in": "r²SCAN", "starting_structure": "a calculated one from the Open Quantum Materials Database"}, "ground_state": {"method": "r²SCAN", "program": "dft", "energy_above_hull_meV_per_atom": 0, "magnetic_order": "none"}, "notes_on_the_results": {"notes": ["Without the coupling, neither edge is a threefold level that lies clear of the other bands, so no split-off energy is given.", "The remaining notes are on the crystal's structure and ground state.", "The ground state's band edges weren't searched for again with spin–orbit coupling, so its gap with that may be too wide.", "Spin–orbit coupling narrows the gap in r²SCAN little, if at all. In our tests on such compounds of Pb, Bi or Po, that gap was typically 20 to 30% narrower than HSE06's, which may itself be too wide."]}, "run_times": {"this_property": ["r²SCAN+SOC single point with band energies (32 atoms, 16 k-points, with a search for the band edges over many further k-points): 75 s on 16 vCPUs (AMD EPYC)."]}}